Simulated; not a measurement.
{"formula": "TiMnCoSi", "space_group": "F-43m", "property": "large polarons", "method": {"name": "r²SCAN, by Fröhlich's model and Feynman's solution of it, from the band masses, the Born charges and the vibrations at Γ", "program": "dft", "known_error": "In our tests on six simple semiconductors and halides, the electrons' coupling lay within 20% of the value that follows from measurements in five (listed by Devreese, arXiv:cond-mat/0004497) and was half of it in CuCl (whose measured phonon we took from memory), and holes, edges of d or f bands and compounds of Pb, Bi or Po weren't tested."}, "notes": ["Masses are in electron masses, at the polar phonons' energy from each band edge, and α is the Fröhlich coupling. The model leaves out short-range forces, which can trap a carrier whatever its α.", "The remaining notes are on the crystal's structure and ground state.", "r²SCAN puts the magnetic metals Cr, Fe and Co too low in energy beside many of their compounds, so one that has been made can seem unstable, most of all where that element is among its competing phases.", "In an intermetallic compound, boride, carbide or silicide of a transition metal, the gap in r²SCAN can be too wide as well as too narrow."], "caution": "Some of these results are doubtful; see the notes after them.", "structure": {"cell": {"a": 5.677}, "sites": [["Ti", "4a", 0, 0, 0], ["Mn", "4c", 0.25, 0.25, 0.25], ["Co", "4d", 0.75, 0.75, 0.75], ["Si", "4b", 0.5, 0.5, 0.5]], "relaxed_in": "r²SCAN", "starting_structure": "a calculated one from the Open Quantum Materials Database"}, "values": {"electron_frohlich_coupling": 0.391, "electron_polaron_binding_meV": 21, "electron_polaron_mass_m_e": 2.3, "hole_frohlich_coupling": 0.207, "hole_polaron_binding_meV": 11, "hole_polaron_mass_m_e": 0.69, "mean_longitudinal_polar_phonon_meV": 53}, "ground_state": {"method": "r²SCAN", "program": "dft", "energy_above_hull_meV_per_atom": 65, "magnetic_order": "none"}, "notes_on_the_results": {"notes": ["ε∞ is 28.40 and ε₀ is 53.0, and 1/ε∞ − 1/ε₀, as a mean over directions, is 0.0163. The longitudinal polar modes that screen most lie at about 53 meV.", "Electrons, at X: the conductivity mass is 2.2, and α uses ⟨√m⟩² = 2.2. Summed over the polar modes, α is 0.39, and with a mean phonon of 53 meV the length √(ħ/2mω) is 5.7 Å. That is only a few atomic spacings, so the model's values are rough. The polaron is bound by 20.7 meV, and its mass is 2.3. Another valley at Γ, 0.08 eV further from the gap, is left out.", "Holes, at Γ: the conductivity mass is 0.67, and α uses ⟨√m⟩² = 0.62, over 3 bands. Summed over the polar modes, α is 0.21, and with a mean phonon of 53 meV the length √(ħ/2mω) is 10.8 Å. The polaron is bound by 10.9 meV, and its mass is 0.69.", "With so narrow a calculated gap, ε∞ and a light band's mass can be far off, and the polarons' values with them."]}, "run_times": {"this_property": ["r²SCAN DFPT Γ-point phonons, permittivity and Born charges with their ground state (4 atoms, 9×9×9 k-mesh, further k-points of its own for the field's response): 19 s on 4 vCPUs (Intel Xeon).", "r²SCAN single point with band energies, 4 runs (4 atoms, 8×8×8 k-mesh): from 4 s (bands at 2 k-points) to 8 s (bands at 49 k-points) on 4 vCPUs (Intel Xeon), summing to 24 s.", "Together these used 2.9 vCPU-minutes."]}}